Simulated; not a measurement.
{"formula": "YPd2Sn", "space_group": "P6_3/mmc", "property": "orbital make-up of the electronic states", "method": {"name": "r²SCAN, with Löwdin's projections of the states", "program": "our DFT code", "known_error": "In our tests on 61 crystals, our DFT code and VASP agreed within 0.05 eV on a centre and 1 point on a share nine times in ten, but another choice of orbitals often changes a share by 10 to 60% of itself, and typically moves a centre by 0.1 eV, or by 0.3 for an early metal's d and 0.7 for a metal's p."}, "notes": ["Our DFT code projects the states on free atoms' orbitals, made orthogonal by Löwdin's method, and our own script averages over energy, so counts and shares are approximate.", "A shell's centre is the mean energy of the middle 80% of its filled states, over all its element's atoms, and its marks are the means around their 10% and 90% points. Its count includes its share of the bonds, so a formally empty shell has one too.", "Energies are from the Fermi level, and states are counted down to −12 eV, or −17 for Y 4d, Sn 5s and Sn 5p. A shell may have gaps between its marks, so its centre is a mean and needn't be a level. Weight in a distant band can pull a mark far out, and the centre too.", "Densities of states are of both spins, and are converged to about 5%, except beside narrow peaks and in dips. Those at the Fermi level are averaged over about 0.1 eV, so beside a steep edge they take in its tail.", "The rest of the states lies in shells that aren't named, such as most elements' outer s, or in no orbital, as between the atoms. Most metals' empty p shells aren't projected on, so their neighbours' counts and shares take in part of that weight.", "The d shell of Y is wide enough to take in part of the neighbours' states, so its weight in the filled states and at the Fermi level can be too high.", "These states are calculated without spin–orbit coupling, which would split Sn 5p."], "structure": {"cell": {"a": 4.554, "c": 8.971}, "sites": [["Y", "2c", "1/3", "2/3", 0.25], ["Pd", "4f", "1/3", "2/3", 0.5849], ["Sn", "2a", 0, 0, 0]], "relaxed_in": "r²SCAN", "starting_structure": "a calculated one from the Alexandria database"}, "values": {"filled_shells": {"Y 4d": {"electrons_per_atom": 1.9, "centre_eV": -2.53, "lower_mark_eV": -6.1, "upper_mark_eV": -0.3}, "Pd 4d": {"electrons_per_atom": 9.3, "centre_eV": -3.29, "lower_mark_eV": -4.6, "upper_mark_eV": -2.0}, "Sn 5s": {"electrons_per_atom": 1.4, "centre_eV": -7.9, "lower_mark_eV": -9.0, "upper_mark_eV": -2.3}, "Sn 5p": {"electrons_per_atom": 2.9, "centre_eV": -2.99, "lower_mark_eV": -5.2, "upper_mark_eV": -0.4}}, "states_at_the_fermi_level_per_eV_per_atom": 0.45, "mean_states_per_eV_per_atom_in_ranges_from_the_fermi_level": {"−1.5 to 0 eV": 0.51, "−0.3 to 0 eV": 0.51, "0 to 0.3 eV": 0.4, "0 to 1.5 eV": 0.45}, "shares_at_the_fermi_level_percent": {"Sn 5p": 33, "Y 4d": 31, "Pd 4d": 19, "Sn 5s": 1, "the rest": 16}, "states_at_the_fermi_level_per_eV_per_atom_of_its_element": {"Y 4d": 0.56, "Pd 4d": 0.17, "Sn 5s": 0.025, "Sn 5p": 0.59}}, "ground_state": {"method": "r²SCAN", "program": "our DFT code", "energy_above_hull_meV_per_atom": 0, "magnetic_order": "none"}, "notes_on_the_results": {"notes": ["Within 1.5 eV of the Fermi level the density of states, per eV and atom and averaged over about 0.1 eV, is highest (0.69) at +0.70 eV. It stays above half of that from +0.38 to +1.18 eV. Within 1.5 eV of the Fermi level it is lowest (0.20) at the upper end of that range."]}, "run_times": {"this_property": ["Our DFT code, r²SCAN single point with density of states (8 atoms, 324 k-points, 2,312-point k-mesh for the density of states): 46 s on 4 vCPUs (AMD EPYC)."]}}